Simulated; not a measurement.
{"subject": "A step of wet etching: the Si–F bond of Si(OSiH₃)₃–F, attacked in water by water, helped by NH₄⁺, with 3 further water molecules", "context": "The cluster is a free molecule that stands for one site of fluorinated SiO₂, with no lattice to hold it. The etchant is met in ammonium salts. Clusters and etchants are crossed systematically, so this needn't be a workable etch, and one step's rate isn't a film's etch rate.", "cluster_smiles": "[SiH3]O[Si:1](O[SiH3])(O[SiH3])[F:2]", "etchant_smiles": "[OH2:3].[NH4+]", "numbered_atoms": "1 is the centre, 2 leaves it, and 3 or an atom like it attacks. Protons on N, O, S and halogens are free to move, so the names are of the starting forms.", "total_charge": 1, "method": {"search": "A learned potential (OrbMol-v2), with a correction for the solvent that we fitted to DFT, searched at random for the complexes, intermediates and saddles, with protons passing directly or by way of the other molecules. It kept only paths on which the named etchant breaks the named bond, though a water may bind the centre too, and which leave the cluster's other bonds whole. So an attack by another of the molecules, on another bond or on a capping group may be faster. Most of that search ran on a quicker network that we taught to copy the potential, which then refined the lowest. All structures are closed shells, so no path by way of radicals, or of the solid's own electrons and holes, was searched.", "structures_and_vibrations": "B3LYP-D4 in PySCF, in a C-PCM continuum of water with SMD's radii (but at least 2 Å for metals), then converged the lowest candidates, followed each saddle downhill to both its ends by relaxations in short steps, and gave the vibrations, by differences of its forces. Its basis is def2-SVP on H to F, and def2-TZVP on heavier atoms without the main groups' f functions, with diffuse functions on N, chalcogens and halogens. Every structure, vibration and energy here is from DFT or beyond. ", "energies": "Final energies are single points by PySCF, in the def2-TZVPD basis with density fitting, in SMD's continuum of water at 25 °C, with SMD18's radii for Br and I and at least 2 Å for each metal. Elements past Kr have def2's scalar-relativistic core potentials, and there is no other relativity, no spin–orbit coupling and no counterpoise correction. The second continuum is C-PCM, with 1.2 times the van der Waals radii (1.32 Å for H, and at least 2.4 Å for metals) and no surface tensions. The values in a vacuum are on the same structures. There most ions with two or more negative charges don't bind their last electrons, which only the basis holds in. CCSD(T) is a composite estimate of its basis limit in a vacuum, with ωB97M-V's solvation energy added: Hartree–Fock in quadruple zeta, MP2's correlation extrapolated from triple and quadruple zeta (both by PySCF), and Psi4's DLPNO-CCSD(T) less its local MP2 in triple zeta, with its normal cut-offs, but for a tight one on pairs and looser ones on triples. The bases are jun-cc-pV(n+d)Z for H, B to F and Al to Cl, cc-pwCVnZ for the d block, and aug-cc-pwCVnZ less its highest diffuse shell for the heavier p block, with core potentials from Cu on. The d block's outer cores and the heavier p block's d shells are correlated, and other cores are frozen. On 14 small reactions of ours, the local approximation was 0.014 eV (0.6% of their mean size) from canonical CCSD(T) on average, and at most 0.04 eV (3%), and bound every complex a little too weakly.", "charges_and_bond_orders": "Charges, Wiberg's bond orders (both in intrinsic atomic orbitals) and frontier levels are ωB97M-V's in SMD. Atoms are numbered by their lines in that point's own structure, and angles are in degrees.", "free_energies": "A free energy adds to each method's energy the zero-point and thermal terms of a rigid rotor and harmonic oscillator, with Grimme's free-rotor entropy for soft modes, at 1 mol/L. Each state is the lowest arrangement that was found for it, with no symmetry number or entropy of conformers, so values are for one bond. Changes of conformer and of hydrogen bonds, the moves of protons away from an intermediate's centre or within the reactants' and products' complexes, and a metal's uptake of water are all taken to be fast.", "barriers_and_rates": "The barrier is the largest rise in free energy along the path, from the separate reactants, their complex, or any intermediate that is reached before that rise's top. B3LYP-D4, with estimated thermal terms, judges which minima off the path are so reached. But where such a minimum seemed deep enough to raise the barrier, and its way in lay within about 30 kJ/mol of that top, ωB97M-V at 25 °C settles it for all methods. Every method's barrier is along the path that is lowest by ωB97M-V, which needn't be its own lowest. Rates are Eyring's, with no tunnelling or recrossing. The continuum is that of pure water at 25 °C at every temperature, which is a rough stand-in for a hot or concentrated bath, and its own entropy is counted in the energy. Bringing molecules together costs a gas's entropy here, so a barrier from the separate reactants probably grows too fast with temperature, by roughly 15 kJ/mol in 100 K, and these rates give no reliable activation energy."}, "known_errors": "These calculations missed their check against measurements, in every method. On 31 measured rates of molecules in water, ωB97M-V's barriers are 13 kJ/mol (17%) off on average, which is over a hundredfold in rate. It orders 49 of 53 clearly different pairs of molecules' rates rightly, but its differences are about as far off as the measured ones are large. Against 19 etch rates of Si, Ge and their compounds, each taken as one site's barrier, it's 27 kJ/mol (30%) off, and orders only 16 of 21 clear pairs rightly, so it doesn't predict selectivities. Its 22 activation energies are 30 kJ/mol (51%) too low on average. No molecule tested an oxidation, fluoride's attack on Si, or any bond of Si or Ge but Si–O, and nothing tested HfO₂, ZrO₂, a low-k film or any III–V compound but AlN. Water's own path also runs in such a bath, so a barrier above water's doesn't mean that this etchant slows the step. In our own tests, three new searches in place of the one, with an earlier and less thorough way of following them up, moved 102 barriers by 4 kJ/mol (6%) on average, 13 of them by over 10, and by at most 26. Converging and vibrating the structures again in a triple-zeta basis on every atom moved 21 smaller cases' barriers by 1.2 kJ/mol (1.4%) on average, and by at most 4. The forces leave out the grid's response. Adding it, on a finer grid, moved 34 structures' free energies by 0.3 kJ/mol on average (0.4% of a typical barrier), and by at most 3.", "separate_reactants": {"about": "The zero of every level is the cluster alone at 1 mol/L, and the etchant together with its waters at 1 mol/L, each in the continuum. The etchant's waters are arranged as in a further search, for forms with fewer hydrogen bonds, whose softer vibrations lower the free energy. ", "cluster": {"centre": "Si2", "centre's_charge": 2.02, "centre's_neighbours": [{"atoms": "Si2–F1", "group": "F, which leaves", "length_ang": 1.605, "bond_order": 0.63, "charge": -0.58, "hydrogen_bonds_accepted": 0}, {"atoms": "Si2–O3", "group": "O(Si)", "length_ang": 1.606, "bond_order": 0.75, "charge": -1.02, "hydrogen_bonds_accepted": 0, "angle_from_the_leaving_atom": 107}, {"atoms": "Si2–O5", "group": "O(Si)", "length_ang": 1.606, "bond_order": 0.75, "charge": -1.02, "hydrogen_bonds_accepted": 0, "angle_from_the_leaving_atom": 107}, {"atoms": "Si2–O7", "group": "O(Si)", "length_ang": 1.605, "bond_order": 0.75, "charge": -1.02, "hydrogen_bonds_accepted": 0, "angle_from_the_leaving_atom": 107}], "highest_filled_eV": -11.24, "lowest_empty_eV": 0.705}, "etchant_with_its_waters": {"molecules": "NH₄⁺ + 4 H₂O", "highest_filled_eV": -11.827, "imaginary_modes_counted_as_real_per_cm": ["42i", "26i", "24i"]}}, "mechanism": "associative: the centre takes a new group, and the bond breaks afterwards", "lowest_path_found": [{"point": "the reactants' complex", "molecules": "Si₄H₉O₃F + NH₄⁺ + 4 H₂O", "free_energy_at_25_C_kJ_per_mol": {"ωB97M-V": 45.3, "PBE0-D3(BJ)": 40.7, "r²SCAN-D4": 37.0, "LC-ωPBE-D3(BJ)": 45.1, "ωB97M-V in C-PCM": 49.9}, "energy_without_thermal_terms_by_ωB97M-V_kJ_per_mol": -46.9, "centre": "Si3", "centre's_charge": 2.0, "centre's_neighbours": [{"atoms": "Si3–F8", "group": "F, which leaves", "length_ang": 1.608, "bond_order": 0.63, "charge": -0.58, "hydrogen_bonds_accepted": 0}, {"atoms": "Si3–O2", "group": "O(Si)", "length_ang": 1.596, "bond_order": 0.77, "charge": -1.01, "hydrogen_bonds_accepted": 0, "angle_from_the_leaving_atom": 107}, {"atoms": "Si3–O4", "group": "O(Si)", "length_ang": 1.621, "bond_order": 0.73, "charge": -1.01, "hydrogen_bonds_accepted": 1, "angle_from_the_leaving_atom": 107}, {"atoms": "Si3–O6", "group": "O(Si)", "length_ang": 1.605, "bond_order": 0.76, "charge": -1.01, "hydrogen_bonds_accepted": 0, "angle_from_the_leaving_atom": 108}]}, {"point": "saddle 1", "what": "Between the two ends of its descents, Si3–O9 forms.", "unstable_mode_per_cm": "114i", "that_mode_mostly_changes": ["Si3–O9"], "free_energy_at_25_C_kJ_per_mol": {"ωB97M-V": 62.6, "PBE0-D3(BJ)": 65.2, "r²SCAN-D4": 58.7, "LC-ωPBE-D3(BJ)": 67.1, "ωB97M-V in C-PCM": 65.4}, "energy_without_thermal_terms_by_ωB97M-V_kJ_per_mol": -33.3, "centre": "Si3", "centre's_charge": 1.95, "centre's_neighbours": [{"atoms": "Si3–F8", "group": "F, which leaves", "length_ang": 1.654, "bond_order": 0.56, "charge": -0.61, "hydrogen_bonds_accepted": 0}, {"atoms": "Si3–O2", "group": "O(Si)", "length_ang": 1.621, "bond_order": 0.75, "charge": -1.01, "hydrogen_bonds_accepted": 0, "angle_from_the_leaving_atom": 97}, {"atoms": "Si3–O4", "group": "O(Si)", "length_ang": 1.622, "bond_order": 0.73, "charge": -1.01, "hydrogen_bonds_accepted": 0, "angle_from_the_leaving_atom": 99}, {"atoms": "Si3–O6", "group": "O(Si)", "length_ang": 1.638, "bond_order": 0.7, "charge": -1.01, "hydrogen_bonds_accepted": 1, "angle_from_the_leaving_atom": 99}, {"atoms": "Si3–O9", "group": "OH₂", "length_ang": 2.279, "bond_order": 0.21, "charge": -0.74, "hydrogen_bonds_accepted": 0, "angle_from_the_leaving_atom": 178}]}, {"point": "intermediate 1", "what": "an adduct", "molecules": "Si₄H₁₁O₄F + NH₄⁺ + 3 H₂O", "free_energy_at_25_C_kJ_per_mol": {"ωB97M-V": 52.6, "PBE0-D3(BJ)": 52.7, "r²SCAN-D4": 44.7, "LC-ωPBE-D3(BJ)": 54.0, "ωB97M-V in C-PCM": 59.8}, "energy_without_thermal_terms_by_ωB97M-V_kJ_per_mol": -44.5, "centre": "Si3", "centre's_charge": 1.91, "centre's_neighbours": [{"atoms": "Si3–F8", "group": "F, which leaves", "length_ang": 1.727, "bond_order": 0.48, "charge": -0.61, "hydrogen_bonds_accepted": 0}, {"atoms": "Si3–O2", "group": "O(Si)", "length_ang": 1.65, "bond_order": 0.7, "charge": -1.02, "hydrogen_bonds_accepted": 0, "angle_from_the_leaving_atom": 92}, {"atoms": "Si3–O4", "group": "O(Si)", "length_ang": 1.649, "bond_order": 0.7, "charge": -1.02, "hydrogen_bonds_accepted": 0, "angle_from_the_leaving_atom": 92}, {"atoms": "Si3–O6", "group": "O(Si)", "length_ang": 1.669, "bond_order": 0.67, "charge": -1.0, "hydrogen_bonds_accepted": 1, "angle_from_the_leaving_atom": 92}, {"atoms": "Si3–O9", "group": "OH₂", "length_ang": 1.858, "bond_order": 0.42, "charge": -0.71, "hydrogen_bonds_accepted": 0, "angle_from_the_leaving_atom": 178}], "imaginary_modes_counted_as_real_per_cm": ["8i"]}, {"point": "saddle 2", "what": "Between the two ends of its descents, H24 moves from O9 to O12.", "unstable_mode_per_cm": "469i", "that_mode_mostly_changes": ["O9–H24", "O12–H24"], "free_energy_at_25_C_kJ_per_mol": {"ωB97M-V": 66.9, "PBE0-D3(BJ)": 62.8, "r²SCAN-D4": 50.6, "LC-ωPBE-D3(BJ)": 63.8, "ωB97M-V in C-PCM": 80.9}, "energy_without_thermal_terms_by_ωB97M-V_kJ_per_mol": -29.2, "note": "By ωB97M-V, with the thermal terms, it lies under a neighbouring minimum, and so is no barrier from that side.", "centre": "Si3", "centre's_charge": 1.9, "centre's_neighbours": [{"atoms": "Si3–F8", "group": "F, which leaves", "length_ang": 1.738, "bond_order": 0.47, "charge": -0.62, "hydrogen_bonds_accepted": 0}, {"atoms": "Si3–O2", "group": "O(Si)", "length_ang": 1.658, "bond_order": 0.69, "charge": -1.02, "hydrogen_bonds_accepted": 0, "angle_from_the_leaving_atom": 92}, {"atoms": "Si3–O4", "group": "O(Si)", "length_ang": 1.657, "bond_order": 0.69, "charge": -1.02, "hydrogen_bonds_accepted": 0, "angle_from_the_leaving_atom": 92}, {"atoms": "Si3–O6", "group": "O(Si)", "length_ang": 1.657, "bond_order": 0.68, "charge": -1.02, "hydrogen_bonds_accepted": 0, "angle_from_the_leaving_atom": 91}, {"atoms": "Si3–O9", "group": "OH", "length_ang": 1.835, "bond_order": 0.45, "charge": -0.77, "hydrogen_bonds_accepted": 2, "angle_from_the_leaving_atom": 177}], "other_changing_bonds": [{"atoms": "O9–H24", "length_ang": 1.246, "bond_order": 0.38}, {"atoms": "O12–H24", "length_ang": 1.173, "bond_order": 0.45}]}, {"point": "intermediate 2", "what": "an adduct", "molecules": "Si₄H₁₀O₄F⁻ + NH₄⁺ + H₃O⁺ + 2 H₂O", "free_energy_at_25_C_kJ_per_mol": {"ωB97M-V": 76.0, "PBE0-D3(BJ)": 70.8, "r²SCAN-D4": 60.1, "LC-ωPBE-D3(BJ)": 73.9, "ωB97M-V in C-PCM": 90.8}, "energy_without_thermal_terms_by_ωB97M-V_kJ_per_mol": -33.1, "centre": "Si3", "centre's_charge": 1.9, "centre's_neighbours": [{"atoms": "Si3–F8", "group": "F, which leaves", "length_ang": 1.75, "bond_order": 0.47, "charge": -0.63, "hydrogen_bonds_accepted": 0}, {"atoms": "Si3–O2", "group": "O(Si)", "length_ang": 1.769, "bond_order": 0.52, "charge": -0.98, "hydrogen_bonds_accepted": 1, "angle_from_the_leaving_atom": 179}, {"atoms": "Si3–O4", "group": "O(Si)", "length_ang": 1.664, "bond_order": 0.67, "charge": -1.01, "hydrogen_bonds_accepted": 0, "angle_from_the_leaving_atom": 90}, {"atoms": "Si3–O6", "group": "O(Si)", "length_ang": 1.678, "bond_order": 0.65, "charge": -1.0, "hydrogen_bonds_accepted": 1, "angle_from_the_leaving_atom": 90}, {"atoms": "Si3–O9", "group": "OH", "length_ang": 1.683, "bond_order": 0.69, "charge": -0.87, "hydrogen_bonds_accepted": 1, "angle_from_the_leaving_atom": 89}]}, {"point": "saddle 3", "what": "Between the two ends of its descents, Si3–F8 breaks.", "unstable_mode_per_cm": "90i", "that_mode_mostly_changes": ["Si3–F8"], "free_energy_at_25_C_kJ_per_mol": {"ωB97M-V": 89.3, "PBE0-D3(BJ)": 88.9, "r²SCAN-D4": 76.2, "LC-ωPBE-D3(BJ)": 89.5, "ωB97M-V in C-PCM": 105.9}, "energy_without_thermal_terms_by_ωB97M-V_kJ_per_mol": -9.7, "centre": "Si3", "centre's_charge": 1.91, "centre's_neighbours": [{"atoms": "Si3–F8", "group": "F, which leaves", "length_ang": 2.277, "bond_order": 0.16, "charge": -0.64, "hydrogen_bonds_accepted": 1}, {"atoms": "Si3–O2", "group": "O(Si)", "length_ang": 1.627, "bond_order": 0.74, "charge": -1.0, "hydrogen_bonds_accepted": 0, "angle_from_the_leaving_atom": 80}, {"atoms": "Si3–O4", "group": "O(Si)", "length_ang": 1.626, "bond_order": 0.73, "charge": -1.01, "hydrogen_bonds_accepted": 0, "angle_from_the_leaving_atom": 80}, {"atoms": "Si3–O6", "group": "O(Si)", "length_ang": 1.646, "bond_order": 0.7, "charge": -1.0, "hydrogen_bonds_accepted": 1, "angle_from_the_leaving_atom": 80}, {"atoms": "Si3–O9", "group": "OH", "length_ang": 1.687, "bond_order": 0.64, "charge": -0.86, "hydrogen_bonds_accepted": 1, "angle_from_the_leaving_atom": 178}], "other_imaginary_modes_counted_as_real_per_cm": ["44i", "17i"]}, {"point": "the products' complex", "molecules": "Si₄H₁₀O₄ + HF + NH₄⁺ + 3 H₂O", "free_energy_at_25_C_kJ_per_mol": {"ωB97M-V": 51.7, "PBE0-D3(BJ)": 41.0, "r²SCAN-D4": 38.6, "LC-ωPBE-D3(BJ)": 48.7, "ωB97M-V in C-PCM": 56.4}, "energy_without_thermal_terms_by_ωB97M-V_kJ_per_mol": -36.8, "centre": "Si3", "centre's_charge": 1.94, "centre's_neighbours": [{"atoms": "Si3–F8", "group": "FH, which leaves", "length_ang": 4.175, "bond_order": 0, "charge": -0.57, "hydrogen_bonds_accepted": 1}, {"atoms": "Si3–O2", "group": "O(Si)", "length_ang": 1.619, "bond_order": 0.74, "charge": -1.01, "hydrogen_bonds_accepted": 0}, {"atoms": "Si3–O4", "group": "O(Si)", "length_ang": 1.637, "bond_order": 0.7, "charge": -1.01, "hydrogen_bonds_accepted": 1}, {"atoms": "Si3–O6", "group": "O(Si)", "length_ang": 1.619, "bond_order": 0.73, "charge": -1.01, "hydrogen_bonds_accepted": 0}, {"atoms": "Si3–O9", "group": "OH", "length_ang": 1.622, "bond_order": 0.78, "charge": -0.91, "hydrogen_bonds_accepted": 1}], "imaginary_modes_counted_as_real_per_cm": ["22i", "0i"]}], "barrier": {"at_25_C_kJ_per_mol": {"ωB97M-V": 89.3, "PBE0-D3(BJ)": 88.9, "r²SCAN-D4": 76.2, "LC-ωPBE-D3(BJ)": 89.5, "ωB97M-V in C-PCM": 105.9}, "range_over_the_methods_kJ_per_mol": 29.7, "that_range_as_percent_of_ωB97M-V's_barrier": 33, "by_ωB97M-V_it_runs": "from the separate reactants to saddle 3", "its_parts_by_ωB97M-V_kJ_per_mol": {"energy_in_a_vacuum": 9.8, "the_continuum": -19.6, "zero_point_energy": 22.6, "thermal_enthalpy": -14.8, "minus_T_times_entropy": 91.2}, "the_same_rise_by_the_structures'_B3LYP-D4_kJ_per_mol": 94.4}, "rates": [{"celsius": 25, "barrier_by_ωB97M-V_kJ_per_mol": 89.3, "log10_of_the_rate_per_second_with_1_mol_per_L_of_etchant": {"ωB97M-V": -2.8, "PBE0-D3(BJ)": -2.8, "r²SCAN-D4": -0.6, "LC-ωPBE-D3(BJ)": -2.9, "ωB97M-V in C-PCM": -5.8}, "log10_of_the_dilute_rate_constant_from_the_separate_reactants_by_ωB97M-V_L_per_mol_s": -2.8}, {"celsius": 80, "barrier_by_ωB97M-V_kJ_per_mol": 104.8, "log10_of_the_rate_per_second_with_1_mol_per_L_of_etchant": {"ωB97M-V": -2.6, "PBE0-D3(BJ)": -2.6, "r²SCAN-D4": -0.7, "LC-ωPBE-D3(BJ)": -2.7, "ωB97M-V in C-PCM": -5.1}}], "another_path": {"mechanism": "associative: the centre takes a new group, and the bond breaks afterwards", "points": ["the reactants' complex", "saddle 1", "intermediate 1", {"point": "saddle 4", "what": "Between the two ends of its descents, Si3–F8 breaks and H24 moves from O9 to O13.", "unstable_mode_per_cm": "78i", "that_mode_mostly_changes": ["Si3–F8"], "free_energy_at_25_C_kJ_per_mol": {"ωB97M-V": 94.8, "PBE0-D3(BJ)": 93.2, "r²SCAN-D4": 78.7, "LC-ωPBE-D3(BJ)": 93.6, "ωB97M-V in C-PCM": 108.9}, "energy_without_thermal_terms_by_ωB97M-V_kJ_per_mol": -1.9, "centre": "Si3", "centre's_charge": 1.92, "centre's_neighbours": [{"atoms": "Si3–F8", "group": "F, which leaves", "length_ang": 2.318, "bond_order": 0.14, "charge": -0.65, "hydrogen_bonds_accepted": 1}, {"atoms": "Si3–O2", "group": "O(Si)", "length_ang": 1.625, "bond_order": 0.74, "charge": -1.01, "hydrogen_bonds_accepted": 0, "angle_from_the_leaving_atom": 79}, {"atoms": "Si3–O4", "group": "O(Si)", "length_ang": 1.623, "bond_order": 0.73, "charge": -1.01, "hydrogen_bonds_accepted": 0, "angle_from_the_leaving_atom": 80}, {"atoms": "Si3–O6", "group": "O(Si)", "length_ang": 1.642, "bond_order": 0.7, "charge": -1.0, "hydrogen_bonds_accepted": 1, "angle_from_the_leaving_atom": 79}, {"atoms": "Si3–O9", "group": "OH", "length_ang": 1.681, "bond_order": 0.64, "charge": -0.85, "hydrogen_bonds_accepted": 1, "angle_from_the_leaving_atom": 178}], "other_changing_bonds": [{"atoms": "O9–H24", "length_ang": 1.508, "bond_order": 0.18}, {"atoms": "O13–H24", "length_ang": 1.032, "bond_order": 0.64}]}, "the products' complex"], "barrier_at_25_C_kJ_per_mol": {"ωB97M-V": 94.8, "PBE0-D3(BJ)": 93.2, "r²SCAN-D4": 78.7, "LC-ωPBE-D3(BJ)": 93.6, "ωB97M-V in C-PCM": 108.9}}, "net_reaction": {"about": "That bond's reaction with the neutral reagent, between separate molecules in the continuum with no explicit water, each at 1 mol/L but for water, which is pure. Against eight measured equilibria, ωB97M-V's net reactions are 28 kJ/mol (109%) too favourable for the four in which HF replaces a borate's OH, and 6 (47%) off on average for the rest. Against the NBS tables (Wagman et al., J. Phys. Chem. Ref. Data 11, Suppl. 2, 1982), ωB97M-V in SMD hydrates a lone HF 14 kJ/mol (43%) too weakly, and a water 4 kJ/mol (16%) too strongly, which by itself makes the side with HF too high.", "smiles": "F[Si](O[SiH3])(O[SiH3])O[SiH3] + O >> F + O[Si](O[SiH3])(O[SiH3])O[SiH3]", "free_energy_at_25_C_kJ_per_mol": {"ωB97M-V": 32.2, "PBE0-D3(BJ)": 30.5, "r²SCAN-D4": 34.5, "LC-ωPBE-D3(BJ)": 30.3, "CCSD(T)": 33.7, "ωB97M-V in C-PCM": 30.3}, "energy_without_thermal_terms_by_ωB97M-V_kJ_per_mol": 39.8}, "other_saddles_or_held_points": {"about": "These are the structures' own B3LYP-D4 energies, with no thermal terms, above the reactants' complex. None is on the paths above.", "list": [{"between": ["intermediate 1", "an adduct"], "is_a_saddle": true, "energy_kJ_per_mol": 58.8, "changing_bonds_ang": ["O–H 1.50", "O–H 1.05", "O–H 1.05", "O–H 1.50"]}, {"between": ["the products' complex", "an adduct"], "is_a_saddle": true, "energy_kJ_per_mol": 68.5, "changing_bonds_ang": ["Si–F 2.35", "O–H 1.56", "O–H 1.02"]}]}, "starts_in_the_search": 10245, "series": ["Si–F, with OH or OSiH₃ on the centre, in which what changes is the number of OSiH₃ groups on the centre", "Si(OSiH₃)₃–F with each etchant"], "structures_ang": {"the separate cluster": ["F -1.086 2.367 -0.563", "Si -0.433 0.937 -0.238", "O 0.934 1.213 0.558", "Si 2.558 0.988 0.772", "O -1.490 0.125 0.658", "Si -1.911 -0.629 2.069", "O -0.168 0.209 -1.644", "Si -0.313 -1.086 -2.662", "H 3.202 2.317 0.859", "H 2.765 0.236 2.030", "H 3.104 0.226 -0.376", "H -2.403 -1.984 1.737", "H -2.980 0.158 2.723", "H -0.724 -0.715 2.952", "H 1.004 -1.755 -2.765", "H -0.735 -0.583 -3.988", "H -1.322 -2.026 -2.122"], "the reactants' complex": ["Si 1.158 -1.985 2.717", "O 1.404 -1.882 1.089", "Si 1.272 -1.514 -0.458", "O -0.245 -1.678 -1.004", "Si -1.574 -2.680 -0.856", "O 1.807 -0.038 -0.793", "Si 2.868 0.935 -1.618", "F 2.185 -2.562 -1.267", "O -1.385 -0.038 1.703", "N 0.589 1.917 1.518", "O 0.103 2.960 -1.035", "O -1.185 0.804 -2.175", "O -3.069 1.052 -0.166", "H 2.248 -2.817 3.274", "H 1.208 -0.631 3.311", "H -0.148 -2.624 2.985", "H -1.582 -3.281 0.495", "H -2.776 -1.854 -1.080", "H -1.474 -3.739 -1.886", "H 4.091 0.157 -1.925", "H 2.232 1.395 -2.870", "H 3.198 2.081 -0.745", "H -2.056 0.318 1.068", "H -1.833 -0.061 2.561", "H -0.132 1.165 1.657", "H 0.487 2.632 2.245", "H 0.445 2.353 0.573", "H 1.529 1.515 1.578", "H -0.529 3.695 -1.017", "H -0.364 2.230 -1.505", "H -1.357 0.749 -3.127", "H -0.767 -0.043 -1.929", "H -3.843 0.500 -0.352", "H -2.502 0.974 -0.967"], "saddle 1": ["Si 0.333 -3.565 1.273", "O 1.100 -2.152 1.657", "Si 0.980 -0.543 1.503", "O -0.204 0.273 2.253", "Si -0.447 1.389 3.444", "O 1.536 0.138 0.121", "Si 2.819 -0.028 -0.916", "F 2.238 -0.141 2.498", "O -0.784 -1.118 0.179", "N -0.444 2.123 -0.792", "O -2.767 0.851 0.299", "O -0.385 1.349 -3.532", "O -0.119 -1.206 -2.442", "H 0.296 -3.774 -0.192", "H 1.143 -4.642 1.891", "H -1.033 -3.605 1.839", "H -1.875 1.779 3.389", "H -0.136 0.800 4.768", "H 0.409 2.576 3.211", "H 2.509 0.774 -2.118", "H 2.998 -1.455 -1.266", "H 4.051 0.483 -0.270", "H -1.528 -0.484 0.270", "H -0.566 -1.143 -0.788", "H -1.343 1.795 -0.385", "H -0.456 1.978 -1.823", "H -0.296 3.113 -0.574", "H 0.323 1.556 -0.396", "H -3.545 0.754 -0.272", "H -3.118 1.116 1.165", "H 0.369 1.648 -4.065", "H -1.166 1.513 -4.084", "H -0.227 -0.333 -2.883", "H -0.664 -1.818 -2.959"], "intermediate 1": ["Si 1.302 -3.490 1.445", "O 0.331 -2.251 0.950", "Si 0.306 -0.617 1.178", "O -0.580 0.129 2.352", "Si -0.256 0.726 3.856", "O 1.093 0.329 0.050", "Si 2.711 0.682 -0.108", "F 1.710 -0.676 2.182", "O -1.239 -0.595 0.147", "N -0.450 2.085 -1.661", "O -2.738 1.615 0.052", "O -0.772 0.575 -4.061", "O -1.071 -1.515 -2.272", "H 1.299 -3.610 2.922", "H 0.746 -4.730 0.854", "H 2.693 -3.304 0.966", "H -1.508 1.350 4.345", "H 0.144 -0.357 4.786", "H 0.812 1.754 3.802", "H 3.190 1.540 0.999", "H 2.824 1.427 -1.385", "H 3.516 -0.558 -0.185", "H -1.824 0.212 0.165", "H -1.171 -0.937 -0.806", "H -1.368 2.168 -1.189", "H -0.572 1.645 -2.597", "H -0.015 3.008 -1.755", "H 0.143 1.468 -1.072", "H -3.651 1.479 -0.249", "H -2.814 2.100 0.890", "H -0.011 0.533 -4.663", "H -1.540 0.732 -4.634", "H -0.933 -0.809 -2.947", "H -0.307 -2.107 -2.357"], "saddle 2": ["Si -2.369 -2.705 -0.643", "O -0.907 -1.946 -0.593", "Si -0.107 -1.045 0.546", "O 0.983 -1.803 1.537", "Si 0.907 -2.507 3.025", "O -0.305 0.600 0.602", "Si -1.357 1.641 1.317", "F -1.388 -1.276 1.697", "O 1.246 -0.714 -0.648", "N 2.663 1.481 0.480", "O 1.256 3.161 -1.369", "O 0.669 0.768 -2.470", "O -1.953 0.650 -2.827", "H -2.491 -3.307 -1.992", "H -2.458 -3.781 0.373", "H -3.481 -1.744 -0.444", "H 2.270 -3.001 3.335", "H 0.503 -1.528 4.063", "H -0.035 -3.653 3.035", "H -0.988 3.002 0.854", "H -1.252 1.591 2.796", "H -2.755 1.358 0.911", "H 1.716 -1.502 -0.961", "H 0.948 0.020 -1.610", "H 2.382 1.607 1.458", "H 2.305 0.568 0.129", "H -0.323 0.717 -2.618", "H 3.685 1.517 0.412", "H 0.490 3.624 -0.990", "H 1.705 3.817 -1.926", "H 2.238 2.228 -0.107", "H 0.859 1.684 -2.127", "H -2.420 0.646 -1.976", "H -2.238 -0.167 -3.268"], "intermediate 2": ["Si 1.642 -2.004 -1.144", "O 0.493 -0.889 -0.723", "Si -0.643 -1.023 0.626", "O 0.248 -2.277 1.259", "Si 0.150 -3.258 2.577", "O -0.298 0.553 1.087", "Si -1.067 1.568 2.150", "F -1.779 -1.148 1.952", "O -1.905 -1.308 -0.451", "N 2.112 1.763 0.265", "O 0.385 3.338 -1.397", "O 0.018 0.947 -2.413", "O -2.407 0.226 -2.626", "H 2.763 -2.049 -0.176", "H 1.073 -3.362 -1.318", "H 2.179 -1.549 -2.452", "H 1.309 -4.180 2.510", "H 0.228 -2.476 3.836", "H -1.101 -4.055 2.569", "H -2.503 1.708 1.814", "H -0.399 2.882 1.987", "H -0.910 1.121 3.553", "H -2.752 -1.455 -0.003", "H 0.271 0.246 -1.692", "H 2.557 2.186 1.086", "H 1.327 1.144 0.563", "H -0.977 0.752 -2.605", "H 2.811 1.230 -0.262", "H 0.607 4.024 -2.048", "H -0.352 3.699 -0.878", "H 1.704 2.501 -0.339", "H 0.107 1.876 -2.030", "H -2.581 -0.321 -3.409", "H -2.307 -0.409 -1.869"], "saddle 3": ["Si 1.154 -2.201 -2.500", "O 0.441 -2.228 -1.006", "Si -0.066 -1.146 0.098", "O -1.298 -0.148 -0.264", "Si -1.491 1.286 -1.061", "O 1.089 -0.510 1.083", "Si 2.508 0.318 0.799", "F 0.992 0.242 -1.365", "O -0.913 -2.140 1.167", "N 2.062 1.833 -3.080", "O -0.143 0.460 3.498", "O -4.120 0.464 1.918", "O -2.242 -0.930 3.002", "H 1.149 -3.620 -2.941", "H 0.371 -1.416 -3.479", "H 2.560 -1.747 -2.454", "H -1.377 1.141 -2.528", "H -2.890 1.688 -0.746", "H -0.594 2.347 -0.554", "H 3.199 0.282 2.114", "H 3.371 -0.362 -0.189", "H 2.283 1.738 0.456", "H -0.447 -2.917 1.511", "H -1.803 -1.483 2.262", "H 1.619 1.169 -2.365", "H 1.537 1.804 -3.961", "H 3.033 1.557 -3.264", "H 2.054 2.794 -2.721", "H 0.385 0.109 2.749", "H 0.340 0.198 4.298", "H -4.479 1.147 2.507", "H -3.832 0.942 1.122", "H -1.481 -0.320 3.317", "H -2.971 -0.351 2.576"], "the products' complex": ["Si 3.269 2.865 -0.773", "O 1.751 2.297 -0.449", "Si 0.835 1.032 -0.024", "O 0.226 1.286 1.475", "Si 0.309 2.423 2.688", "O 1.734 -0.315 -0.010", "Si 2.624 -1.436 0.810", "F -0.501 -2.834 0.813", "O -0.366 0.847 -1.098", "N -0.567 -1.988 -1.879", "O -1.615 -0.919 1.759", "O -3.412 -1.789 -2.200", "O -2.853 0.189 -0.385", "H 3.149 4.307 -1.080", "H 3.834 2.139 -1.935", "H 4.138 2.665 0.411", "H -0.448 1.877 3.834", "H 1.726 2.648 3.058", "H -0.298 3.691 2.222", "H 2.559 -2.713 0.067", "H 2.090 -1.601 2.181", "H 4.030 -0.970 0.879", "H -1.310 0.706 -0.808", "H -3.958 -2.524 -1.877", "H -1.574 -2.044 -2.134", "H -0.304 -0.990 -1.822", "H 0.008 -2.471 -2.576", "H -0.437 -2.417 -0.944", "H -0.951 -0.218 1.912", "H -0.969 -2.018 1.233", "H -3.563 0.842 -0.289", "H -3.169 -0.479 -1.042", "H -3.800 -1.540 -3.055", "H -2.189 -0.547 1.039"], "saddle 4": ["Si 0.150 -2.926 -1.858", "O -0.338 -2.355 -0.383", "Si -0.384 -0.935 0.405", "O -1.326 0.249 -0.185", "Si -1.240 1.410 -1.359", "O 1.027 -0.460 1.098", "Si 2.570 -0.197 0.522", "F 0.853 -0.343 -1.464", "O -1.320 -1.308 1.751", "N 2.071 0.343 -3.612", "O -1.919 2.336 2.644", "O 0.541 1.425 3.152", "O -3.181 0.219 2.552", "H -0.320 -4.335 -1.885", "H -0.498 -2.209 -2.979", "H 1.620 -2.937 -2.008", "H -1.312 0.838 -2.722", "H -2.449 2.247 -1.150", "H -0.050 2.275 -1.206", "H 3.388 -0.120 1.761", "H 3.075 -1.327 -0.283", "H 2.706 1.097 -0.178", "H -1.032 -2.019 2.341", "H -2.467 -0.451 2.228", "H 2.882 -0.263 -3.774", "H 1.433 0.264 -4.411", "H 2.393 1.314 -3.541", "H 1.565 0.054 -2.708", "H -0.988 2.041 2.864", "H -2.197 2.917 3.369", "H 0.704 0.695 2.518", "H 0.598 1.016 4.029", "H -2.683 1.180 2.602", "H -3.874 0.265 1.869"]}, "run_times": ["search by a learned potential (OrbMol-v2) plus a model of solvation (34 atoms): 1,136 s on 32 vCPUs (AMD EPYC).", "convergence of saddles, with the descents to their ends, by B3LYP-D4 in C-PCM water, in PySCF, 7 runs (34 atoms): 743 to 1,954 s each on 16 vCPUs (AMD EPYC, Intel Xeon).", "relaxation of the lowest candidates by B3LYP-D4 in C-PCM water, in PySCF, 4 runs (34 atoms): 621 to 763 s each on 16 vCPUs (AMD EPYC).", "vibrations by B3LYP-D4 in C-PCM water, in PySCF, 9 runs (34 atoms): 894 to 1,269 s each on 32 vCPUs (AMD EPYC, Intel Xeon).", "def2-TZVPD single points in PySCF, in four functionals in SMD water, and in ωB97M-V also in C-PCM and a vacuum, 13 runs (34 atoms): 681 to 1,051 s each on 8 vCPUs (AMD EPYC, Intel Xeon).", "search by a learned potential (OrbMol-v2) plus a model of solvation, 3 runs (17 to 18 atoms): 192 to 461 s each on 16 vCPUs (AMD EPYC, Intel Xeon).", "relaxation of the lowest candidates by B3LYP-D4 in C-PCM water, in PySCF, 2 runs (17 to 18 atoms): 213 to 395 s each on 8 vCPUs (AMD EPYC).", "vibrations by B3LYP-D4 in C-PCM water, in PySCF, 2 runs (17 to 18 atoms): 227 to 315 s each on 16 vCPUs (AMD EPYC).", "relaxation of the lowest candidates by B3LYP-D4 in C-PCM water, in PySCF, 3 runs (2 to 17 atoms): 12 to 159 s each on 4 vCPUs (AMD EPYC).", "vibrations by B3LYP-D4 in C-PCM water, in PySCF, 3 runs (2 to 17 atoms): 7 to 412 s each on 4 vCPUs (AMD EPYC).", "search by a learned potential (OrbMol-v2) plus a model of solvation, 2 runs (2 to 3 atoms): 10 to 11 s each on 4 vCPUs (AMD EPYC).", "def2-TZVPD single points in PySCF, in four functionals in SMD water, and in ωB97M-V also in C-PCM and a vacuum, 5 runs (2 to 18 atoms): 11 to 286 s each on 4 vCPUs (AMD EPYC)."]}